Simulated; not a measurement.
{"formula": "YMgInSe3", "space_group": "Cmcm", "property": "electric field gradients and quadrupole couplings", "method": {"name": "r²SCAN+rVV10", "program": "dft", "known_error": "In our tests on 74 crystals, 83 quadrupole couplings of various elements lay typically 10% from the measured ones, and within 25% four times in five, though small ones can be far off."}, "notes": ["The gradients are for atoms at rest. Vzz is the tensor's principal value of largest size. A coupling is the size of eQVzz/h, for the isotope's tabulated quadrupole moment Q (Stone, IAEA, INDC(NDS)-0833, 2021). A site's number counts its element's sites in the structure's order.", "Spin–orbit coupling is left out, which can move the gradients at and beside In. In our tests it moved some heavy elements' by next to nothing, and Bi's in Bi₂Se₃ by over half.", "The remaining notes are on the crystal's structure and ground state.", "The gap in r²SCAN+rVV10 is typically 20 to 30% too narrow, by our tests."], "structure": {"cell": {"a": 4.174, "b": 14.069, "c": 11.097}, "sites": [["Y", "4a", 0, 0, 0], ["Mg", "4c", 0, 0.4522, 0.25], ["In", "4c", 0, 0.7398, 0.25], ["Se", "4c", 0, 0.063, 0.25], ["Se", "8f", 0, 0.3659, 0.0519]], "relaxed_in": "r²SCAN+rVV10", "starting_structure": "a calculated one from the Open Quantum Materials Database"}, "values": {"sites": {"Y": {"Vzz_1e21_V_per_m2": 4.84, "asymmetry": 0.31}, "Mg": {"Vzz_1e21_V_per_m2": -1.56, "asymmetry": 0.01, "isotope": "25Mg", "quadrupole_coupling_size_MHz": 7.52, "highest_NQR_line_MHz": 2.26}, "In": {"Vzz_1e21_V_per_m2": 2.17, "asymmetry": 0.02, "Vzz_axis": "along c", "isotope": "115In", "quadrupole_coupling_size_MHz": 40.5, "highest_NQR_line_MHz": 6.74}, "Se1": {"Vzz_1e21_V_per_m2": -4.35, "asymmetry": 0.09}, "Se2": {"Vzz_1e21_V_per_m2": 5.8, "asymmetry": 0.17}}}, "ground_state": {"method": "r²SCAN+rVV10", "program": "dft", "energy_above_hull_meV_per_atom": 111, "magnetic_order": "none"}, "notes_on_the_results": {"notes": ["By Löwdin's projections, In's p orbital along the axis of Vzz holds 0.28 electrons, and the two across it 0.33 each on average. These counts move charge from anions to cations, so they compare only between sites with like neighbours, and to about 0.03 electron. In our tests an imbalance of under 0.2 electron followed the gradient poorly."]}, "run_times": {"this_property": ["r²SCAN+rVV10 single point with electric field gradients (12 atoms, 144 k-points): 19 s on 4 vCPUs (AMD EPYC).", "r²SCAN+rVV10 single point (12 atoms, 144 k-points): 35 s on 4 vCPUs (AMD EPYC).", "Together these used 3.6 vCPU-minutes."]}}